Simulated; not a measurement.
{"formula": "Hf3TaNi2", "space_group": "Fmm2", "property": "Bader charges", "method": {"name": "r²SCAN, with Bader's analysis of the density", "program": "our DFT code", "known_error": "In our tests on over 100 crystals, our DFT code's and VASP's mean charges of an element differed by 0.01 e in the median, and by about 0.3 e at most, in perchlorates, where our DFT code's match a calculation with all the electrons."}, "notes": ["Sites are numbered by element in the order of the structure's list, and are given only where an element's atoms differ by 0.05 e or more.", "A Bader charge is not an oxidation state: in a salt it's usually smaller, and in an alloy it also counts how the atoms share the space.", "Our own script averages the atoms' charges, and gives any maximum of the density on a bond between two like atoms of a non-metal or metalloid to those atoms.", "Electrons between the atoms, as in an electride, count as an atom's unless the density has a maximum there.", "The values leave out spin–orbit coupling."], "structure": {"cell": {"a": 5.097, "b": 9.023, "c": 8.875}, "sites": [["Hf", "4a", 0, 0, 0], ["Hf", "8c", 0, 0.161, 0.3391], ["Ta", "4a", 0, 0, 0.6748], ["Ni", "8b", 0.25, 0.25, 0.0903]], "relaxed_in": "r²SCAN", "starting_structure": "a calculated one from the Open Quantum Materials Database"}, "values": {"mean_charges_e": {"Hf": 1.0, "Ta": -0.17, "Ni": -1.41}, "charges_of_unlike_sites_e": {"Hf1": 1.04, "Hf2": 0.98}, "mean_basin_volumes_Å3": {"Hf": 16.1, "Ta": 21.2, "Ni": 16.3}}, "ground_state": {"method": "r²SCAN", "program": "our DFT code", "energy_above_hull_meV_per_atom": 48, "magnetic_order": "none"}, "run_times": {"this_property": ["Our DFT code, r²SCAN single point with Bader charges (6 atoms, 864 k-points): 71 s on 4 vCPUs (AMD EPYC)."]}}